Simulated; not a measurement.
{"formula": "C6H4N2O2S3", "space_group": "P2_1/c", "property": "refractive index and optical absorption", "method": {"name": "r²SCAN+rVV10 by independent particles, moved to HSE06's gap, without excitons, local fields, phonons or spin–orbit coupling", "program": "dft", "known_error": "In our tests on three crystals of molecules or rare-gas atoms the refractive index was 6 to 9% too high, partly because their relaxed cells are denser than the measured ones."}, "notes": ["Local fields, which are strong in a molecule or a molecular ion, would lower the index most along its bonds, and can halve the birefringence, though they hardly changed a carbonate's.", "The onsets rest on HSE06's gap, which is too narrow in such crystals, and leave out excitons, which lower a real edge and so take back much of that error, or reverse it. In our two tests, that gap lay 0.3 and 0.4 eV above the measured edge of absorption.", "The remaining notes are on the crystal's structure and ground state.", "In a crystal of molecules, the gap in r²SCAN+rVV10 was typically 35 to 45% narrower than by G₀W₀ in our tests."], "structure": {"cell": {"a": 5.64, "b": 21.466, "c": 7.548, "beta": 112.72}, "sites": [["C", "4e", 0.0091, 0.0679, 0.2945], ["C", "4e", 0.1373, 0.5877, 0.5127], ["C", "4e", 0.2322, 0.0603, 0.2634], ["C", "4e", 0.3122, 0.2257, 0.2621], ["C", "4e", 0.4337, 0.7174, 0.2089], ["C", "4e", 0.4555, 0.6814, 0.7361], ["H", "4e", -0.0075, 0.0625, 0.4317], ["H", "4e", 0.1703, 0.191, 0.2549], ["H", "4e", 0.3375, 0.6728, 0.1879], ["H", "4e", 0.4212, 0.0478, 0.3647], ["O", "4e", 0.2196, 0.6, 0.8697], ["O", "4e", 0.4138, 0.0663, 0.715], ["N", "4e", 0.201, 0.5837, 0.3638], ["N", "4e", 0.302, 0.7294, 0.7078], ["S", "4e", 0.1793, 0.0731, 0.0291], ["S", "4e", 0.2335, 0.1976, 0.7356], ["S", "4e", 0.3601, 0.6039, 0.746]], "relaxed_in": "r²SCAN+rVV10", "starting_structure": "a measured one from the Crystallography Open Database"}, "values": {"refractive_index_at_long_wavelengths": 1.88, "electronic_permittivity": 3.52, "refractive_index_at_589_nm": 1.93, "refractive_index_at_589_nm_by_polarisation": {"nearly perpendicular to the ab plane": 1.83, "along b": 1.88, "at 10° from a": 2.08}, "birefringence_at_long_wavelengths": 0.214, "birefringence_at_589_nm": 0.243, "abbe_number": 20, "onset_of_direct_absorption_at_1_per_μm_eV": 4.16, "onset_above_band_gap_eV": 0.06, "onset_of_direct_absorption_at_10_per_μm_eV": 4.19, "direct_absorption_at_589_nm_per_μm": 0, "efficiency_of_an_ideal_solar_cell_0.5_μm_thick_by_direct_absorption_percent": 0.0}, "ground_state": {"method": "r²SCAN+rVV10", "program": "dft", "energy_above_hull_meV_per_atom": 347, "magnetic_order": "none"}, "notes_on_the_results": {"notes": ["Every transition is moved up by 0.77 eV, which makes the least direct gap 4.16 eV, as in HSE06. The band gap in HSE06 is 4.10 eV, and without phonons nothing is absorbed between the two.", "The transition across r²SCAN+rVV10's least direct gap, at Γ, is weak: its Kane energy 2|p|²/m is 0.42 eV, as a mean over polarisations. That is summed over the 2 transitions within about 0.03 eV of the lowest. The first transition at that point whose mean Kane energy is 1 eV or more lies 0.18 eV higher. But absorption is strong just above that gap, so the transition across the least direct gap doesn't describe the edge.", "The polarisations' onsets lie close together: their spread, from where one reaches 1 per μm to where all do, is 0.06 eV.", "Up to 11 eV, the mean ε₂, smoothed by 0.1 eV, has peaks of 4.2 at 4.4 eV, 3.5 at 5.5 eV, 3.1 at 7.2 eV and 3.5 at 9.8 eV."]}, "run_times": {"this_property": ["HSE06 single point with band energies (68 atoms, 10 k-points, bands at 7 k-points): 46 s on 32 vCPUs (Intel Xeon).", "r²SCAN+rVV10 single point with independent-particle optics (68 atoms, 20 k-points, 323 bands, k·p interpolation between the k-points): 70 s on 16 vCPUs (Intel Xeon).", "r²SCAN+rVV10 single point with independent-particle optics (68 atoms, 20 k-points, 1 k-point for the optics, 102 empty bands): 40 s on 16 vCPUs (Intel Xeon).", "Together these used 54 vCPU-minutes."]}}